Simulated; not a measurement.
{"formula": "BaW2TeO9", "space_group": "P2_1", "property": "spin–orbit splittings at the band edges", "method": {"name": "r²SCAN with spin–orbit coupling", "program": "dft", "known_error": "In our tests on 11 semiconductors with no atom heavier than tellurium, r²SCAN's split-off energies were typically 5% under the measured ones (in Carrier and Wei, arXiv:cond-mat/0403409), while its gaps are usually too narrow, and its spin splittings have had only one test against measurement (Sakano et al., arXiv:1205.3005)."}, "notes": ["The bands, and so the gap, were made self-consistent with spin–orbit coupling, with no atom moved.", "Coordinates of k are in the reciprocal axes of the conventional cell.", "The remaining notes are on the crystal's structure and ground state.", "A real form can lie above another if it is made at high pressure or temperature. DFT can also misrank two forms, as r²SCAN puts rutile above anatase, and hcp Co above bcc.", "In a wide-gap oxide of Ti, V, Nb, Ta, Mo or W, the gap in r²SCAN is typically 0 to 15% below the measured edge of absorption, by our tests."], "caution": "The crystal's structure or ground state is in some doubt; see the notes after the results.", "structure": {"cell": {"a": 5.518, "b": 7.471, "c": 8.914, "beta": 90.38}, "sites": [["Ba", "2a", 0.2339, 0, 0.4372], ["W", "2a", 0.2797, 0.5201, 0.2638], ["W", "2a", 0.2777, 0.6985, 0.8243], ["Te", "2a", 0.1231, 0.2588, 0.9134], ["O", "2a", 0.0117, 0.144, 0.7037], ["O", "2a", 0.0399, 0.4813, 0.8289], ["O", "2a", 0.0494, 0.3413, 0.1254], ["O", "2a", 0.2074, 0.6779, 0.0564], ["O", "2a", 0.2123, 0.7195, 0.6314], ["O", "2a", 0.2692, 0.3719, 0.416], ["O", "2a", 0.4668, 0.9047, 0.8562], ["O", "2a", 0.4826, 0.0463, 0.1712], ["O", "2a", 0.478, 0.6844, 0.3334]], "relaxed_in": "r²SCAN", "starting_structure": "a measured one from the Crystallography Open Database"}, "values": {"r²SCAN_gap_without_the_coupling_eV": 3.68, "r²SCAN_gap_with_the_coupling_eV": 3.6, "valence_top_at": "near k = (0.29, 0, 0)", "conduction_bottom_at": "near k = (0.44, 0.48, 0.46)", "valence_spin_splitting_meV": 7, "conduction_spin_splitting_meV": 36, "conduction_spin_splitting_coefficient_α_eV_Å": 0.27}, "ground_state": {"method": "r²SCAN", "program": "dft", "energy_above_hull_meV_per_atom": 8, "magnetic_order": "none"}, "notes_on_the_results": {"notes": ["Without the coupling, neither edge is a threefold level that lies clear of the other bands, so no split-off energy is given.", "Spins at the valence edge: the band's two branches lie 6.7 meV apart. The edge is a valley away from the k-points at which time reversal makes them meet, so it has no linear coefficient.", "Spins at the conduction edge: the next level's spin isn't opposed to the edge's. The edge and the nearest level with an opposed spin lie 36 meV apart. The edge lies 0.079 Å⁻¹ from the zone-boundary point k = (0.5, 0.5, −0.5), where time reversal makes them meet, and 7.5 meV lower than the band there. Near that point they part by 2αk, with a linear coefficient α of 0.27 eV Å along [0 1 0] and next to nothing across it. The spins keep mostly to one axis, along [0 1 0]. Their component along it makes up 100% of their squared length, with each direction of k weighted by its splitting squared. By the same measure, Rashba's pattern makes up 0%.", "The remaining notes are on the crystal's structure and ground state.", "The crystal lies 8 meV per atom above another structure of this formula, in space group Pnma."]}, "run_times": {"this_property": ["r²SCAN+SOC single point with band energies (26 atoms, 24 k-points, with a search for the band edges over many further k-points): 91 s on 16 vCPUs (AMD EPYC)."]}}